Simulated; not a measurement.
{"title": "On α-PdCl₂(110), one Pd atom takes 1 NMe₂ in exchange for the surface's halide", "sort": "ligand exchange", "process": "A model of a step in thermal atomic layer etching. Materials and reagents are varied systematically, so this pair needn't be a known or workable etch.", "surface": "α-PdCl₂(110). The reacting atom is one of the top Pd atoms, chosen for its low coordination. It starts with 4 Cl as neighbours, of which no Cl is terminal.", "notation": "Each energy is that of its equation's right side less the left, so it's negative where energy is released. What isn't in square brackets is a gas. NMe₂ is dimethylamide.", "series": [{"series": "On chlorides, heavier halides and chlorinated surfaces, a metal atom takes 1 NMe₂ in exchange for the surface's halide", "what_changes": "the surface", "here": "α-PdCl₂(110)"}, {"series": "On α-PdCl₂(110), one Pd atom takes 1 of an anionic ligand in exchange for the surface's halide", "what_changes": "the ligand", "here": "NMe₂"}, {"series": "On α-PdCl₂(110), one Pd atom takes one NMe₂ after another", "what_changes": "their number", "here": 1}], "method": {"slab": "The slab was cut from the crystal, at r²SCAN+rVV10's lattice, as a stoichiometric and nonpolar one whose ending the learned potential PET-MAD chose. Both its sides were relaxed in r²SCAN+rVV10 before its lowest atoms were held. For this record DFT relaxed all but the 20 held atoms of the slab's 72 (Pd₂₄Cl₄₈), in a periodic cell of 13.30 by 13.30 Å at 61° (1.55 nm²) that is 30 Å high.", "dft": "Plane-wave PAW DFT in our DFT code, with a cutoff of 570 eV (around which the plane waves fade out), a 2×2 mesh of k-points shifted from Γ by 0.5 and 0.5 of a step, Gaussian smearing of 0.02 eV and a dipole correction. Each gas is one molecule in a box, at the same cutoff. Structures were converged on r²SCAN+rVV10's own forces, to 0.03 eV/Å unless a doubt says otherwise, by our optimiser, in which a learned potential only chooses the next point. Each energy is then a single point with a search for lower electronic states, magnetic ones included. The values in HSE06-D3(BJ), rev-vdW-DF2 and RPBE are such single points on r²SCAN+rVV10's structures, and not those methods' own minima or saddles. RPBE has no dispersion term, so can put a state that dispersion binds, as it does a large adsorbed molecule, far too high.", "search": "Each changed surface was searched with the potential PET-MAD-S 1.6, learned from r²SCAN without spin, with D3(BJ) added, in 144 to 624 relaxations from random starts, short hot dynamics, ligands placed anew and hops of anions. Only forms in which every ligand is whole and bonded to the reacting atom, and no other metal atom has moved by over 1.6 Å, were counted. Those counts include a deeper search, from new starts and with more moves of anions, for the surface without its Pd atom and 2 Cl. The vacancy was also searched without the limit on moves. Molecules' shapes and spins were searched with the learned potential OrbMol-v2. DFT relaxed the lowest one or few of each, and its own lowest is given. A lower form may exist.", "crystal": "The bulk crystal is PdCl₂ in the space group Pnnm, relaxed in r²SCAN+rVV10, with a 6×2×6 mesh of k-points."}, "known_errors": ["This sort missed our check against the temperatures at which chlorosilanes and TiCl₄ begin to etch fluoride powders, which tests only an order. Over 17 cases, the energy of an atom's whole removal from one flat face in r²SCAN+rVV10 put 28 of 38 like pairs (74%) in the measured order, where the mark was 75% and chance gives 50%. Those cases rest on seven slabs, and no other ligand or sort of surface was tested.", "A search with twice the effort and another seed led DFT to a form of one of the changed surfaces over 0.1 eV lower in 11 of 46 repeated cases (by up to 1.33 eV). Those repeats were made without any deeper search. On halides, slabs with 1.5 to 2.1 times the atoms changed 12 cases' energies by 0.076 eV on average (2.1% of their mean size), and by at most 0.22. VASP, on the same structures and where it found the same total moments, changed 26 cases' energies by 0.035 eV on average (1.3% of their mean size), and by at most 0.18. A finer k-mesh changed 24 cases' energies by 0.007 eV on average (0.2% of their mean size), and by at most 0.08.", "With two or more ligands on the atom, one search alone can miss a far lower form. ", "Molecules and crystals passed our check of the changes between like cases, against measured or tabulated enthalpies, which include the vibrations that these energies lack. r²SCAN+rVV10's mean errors, with their shares of the enthalpies' mean size, were 0.17 eV (5%) for 19 sublimations of halides, 0.10 eV (9%) for 13 gaseous dimers and adducts, 0.31 eV (33%) for 9 gas reactions that each exchange two to four F for Cl (half of it from InF₃ alone) and 0.33 eV (35%) for 4 reactions that form gaseous acetylacetonates. In the first two groups its values mostly lie above the enthalpies. On r²SCAN+rVV10's structures the four shares were 4, 8, 50 and 52% in HSE06-D3(BJ); 11, 10, 39 and 46% in rev-vdW-DF2; 43, 42, 41 and 53% in RPBE; 4, 5, 35 and 24% in ωB97M-V.", "Energies are electronic ones, extrapolated to no smearing, with no zero-point, thermal or entropy terms and no spin–orbit coupling. They hold for this slab and coverage, and the slab's size wasn't varied for this case.", "These are differences between minima. No barrier was calculated, nor any decomposition of the ligands, and each gas is the one written molecule, though some would condense or form larger ones."], "values": [{"quantity": "energy to take up the last ligand from its acid", "definition": "[the starting surface] + HNMe₂ → [the surface with 1 NMe₂ on its Pd atom and 1 Cl fewer] + HCl", "eV": {"r²SCAN+rVV10": -0.1, "HSE06-D3(BJ)": 0.0, "rev-vdW-DF2": -0.14, "RPBE": 0.03}, "agreement": "The 3 methods with dispersion span 0.14 eV."}, {"quantity": "energy for the atom to leave with its ligands", "definition": "[the surface with 1 NMe₂ on its Pd atom and 1 Cl fewer] → [the surface without its Pd atom and 2 Cl] + PdCl(NMe₂)", "eV": {"r²SCAN+rVV10": 5.44, "HSE06-D3(BJ)": 5.59, "rev-vdW-DF2": 4.9, "RPBE": 2.49}, "agreement": "The 3 methods with dispersion agree on the sign, and span 0.69 eV, or 13% of r²SCAN+rVV10's value. RPBE, without dispersion, has the same sign as r²SCAN+rVV10."}, {"quantity": "energy for the atom to leave as its plain halide", "definition": "[the starting surface] → [the surface without its Pd atom and 2 Cl] + PdCl₂", "eV": {"r²SCAN+rVV10": 5.25, "HSE06-D3(BJ)": 5.58, "rev-vdW-DF2": 4.62, "RPBE": 2.37}, "agreement": "The 3 methods with dispersion agree on the sign, and span 0.96 eV, or 18% of r²SCAN+rVV10's value. RPBE, without dispersion, has the same sign as r²SCAN+rVV10."}, {"quantity": "energy of the whole removal from this site", "definition": "[the starting surface] + HNMe₂ → [the surface without its Pd atom and 2 Cl] + PdCl(NMe₂) + HCl", "eV": {"r²SCAN+rVV10": 5.34, "HSE06-D3(BJ)": 5.6, "rev-vdW-DF2": 4.75, "RPBE": 2.52}, "agreement": "The 3 methods with dispersion agree on the sign, and span 0.85 eV, or 16% of r²SCAN+rVV10's value. RPBE, without dispersion, has the same sign as r²SCAN+rVV10."}, {"quantity": "energy of the vacancy's healing", "definition": "[the surface without its Pd atom and 2 Cl] → [the surface without its Pd atom and 2 Cl, with its other metal atoms free to change sites]", "eV": {"r²SCAN+rVV10": -1.26, "HSE06-D3(BJ)": -1.17, "rev-vdW-DF2": -1.23, "RPBE": -1.37}, "agreement": "The 3 methods with dispersion agree on the sign, and span 0.09 eV, or 7% of r²SCAN+rVV10's value. RPBE, without dispersion, has the same sign as r²SCAN+rVV10."}, {"quantity": "energy of the whole removal from the bulk crystal", "definition": "[one Pd atom's share of the bulk crystal] + HNMe₂ → PdCl(NMe₂) + HCl", "eV": {"r²SCAN+rVV10": 3.04, "HSE06-D3(BJ)": 3.05, "rev-vdW-DF2": 2.82, "RPBE": 1.62}, "agreement": "The 3 methods with dispersion agree on the sign, and span 0.23 eV, or 8% of r²SCAN+rVV10's value. RPBE, without dispersion, has the same sign as r²SCAN+rVV10."}], "notes": ["For PdCl(NMe₂), a form whose total moment is 2 μB smaller lies only 0.05 eV higher in r²SCAN+rVV10. The other methods didn't calculate it.", "For PdCl₂, a form whose total moment is 2 μB smaller lies only 0.21 eV higher in r²SCAN+rVV10. The other methods didn't calculate it.", "The energies of leaving and removal are to the vacancy at the atom's own site. Adding the energy of healing gives them once its neighbours have moved."], "states": {"about": "All of these are r²SCAN+rVV10's, unless a key names another method. An atom's number is its place in the cell, and a bonded neighbour is any atom within about 1.3 times the sum of the covalent radii. Atoms' moments are Hirshfeld's. A slab's gap and edges are those of the whole thin slab at its k-points, surface states and underside included, so they aren't the material's own. Those points omit Γ, so they can overstate even the slab's gap, and serve only to compare states. Where a molecule has no bound empty level, its LUMO is a state of its box. The dipole is the whole cell's, and is positive where its positive end is on top. Numbers differ from state to state. Positions are those of the reacting atom, its ligands and their bonded neighbours, or of the atoms around a vacancy, with the vacuum along +z.", "each": [{"state": "the starting surface", "formula": "Pd₂₄Cl₄₈", "bonded_neighbours_Å": {"Pd15": "Cl58 2.31, Cl59 2.31, Cl60 2.31, Cl69 2.31"}, "bonds_that_tie_it_to_the_surface_Å": {"Pd15": [2.31, 2.31, 2.31, 2.31]}, "bader_charges_e": {"Pd15": 0.69}, "gap_eV": {"r²SCAN+rVV10": 1.17, "HSE06-D3(BJ)": 2.55}, "band_edges_from_the_vacuum_eV": {"r²SCAN+rVV10": {"highest_filled": -6.67, "lowest_empty": -5.5}, "HSE06-D3(BJ)": {"highest_filled": -7.51, "lowest_empty": -4.96}}, "dipole_e_Å": 0.0, "positions_Å": "Pd15 13.48 4.01 14.07; Cl58 12.97 1.76 14.23; Cl59 11.26 4.66 14.22; Cl60 13.98 6.27 14.00; Cl69 15.70 3.36 14.00"}, {"state": "the surface with 1 NMe₂ on its Pd atom and 1 Cl fewer", "formula": "Pd₂₄C₂H₆NCl₄₇", "bonded_neighbours_Å": {"Pd15": "N72 2.01, Cl68 2.33, Cl59 2.36, Cl58 2.37"}, "bonds_that_tie_it_to_the_surface_Å": {"Pd15": [2.33, 2.36, 2.37]}, "ligands'_bonds_to_metal_atoms_Å": ["NMe₂: N72–Pd15 2.01, N72–Pd22 2.01"], "rise_from_its_starting_place_Å": 0.35, "bader_charges_e": {"Pd15": 0.68, "N72": -0.93, "sum over the ligands": -0.04}, "gap_eV": {"r²SCAN+rVV10": 1.06, "HSE06-D3(BJ)": 2.42}, "band_edges_from_the_vacuum_eV": {"r²SCAN+rVV10": {"highest_filled": -6.29, "lowest_empty": -5.23}, "HSE06-D3(BJ)": {"highest_filled": -7.12, "lowest_empty": -4.69}}, "dipole_e_Å": 0.22, "positions_Å": "Pd15 13.75 4.03 14.42; Pd22 15.34 1.32 14.42; Cl58 11.45 4.61 14.35; Cl59 14.04 6.32 13.93; Cl68 16.02 3.55 14.60; N72 13.55 2.09 14.92; C73 12.47 1.46 14.18; C74 13.34 1.97 16.37; H75 11.51 1.92 14.44; H76 12.41 0.39 14.44; H77 12.65 1.56 13.12; H78 13.30 0.91 16.64; H79 12.39 2.44 16.64; H80 14.16 2.45 16.91"}, {"state": "HNMe₂", "formula": "C₂H₇N", "bonded_neighbours_Å": {"H1": "N2 1.01"}, "bader_charges_e": {"H1": 0.34, "N2": -1.03}}, {"state": "HCl", "formula": "HCl", "bonded_neighbours_Å": {"H1": "Cl2 1.28"}, "bader_charges_e": {"H1": 0.29, "Cl2": -0.29}}, {"state": "the surface without its Pd atom and 2 Cl", "formula": "Pd₂₃Cl₄₆", "other_starts_relaxed_by_dft_lie_higher_by_eV": [0.06, 0.14, 0.23, 0.41], "bonded_neighbours_Å": {"Cl57": "Pd16 2.24", "Cl66": "Pd21 2.24", "Pd16": "Cl57 2.24, Cl60 2.31, Cl59 2.38, Cl41 2.42", "Pd21": "Cl66 2.24, Cl65 2.31, Cl62 2.38, Cl40 2.42"}, "gap_eV": {"r²SCAN+rVV10": 0.56, "HSE06-D3(BJ)": 1.68}, "dipole_e_Å": -0.51, "positions_Å": "Pd16 12.09 7.14 13.87; Pd21 15.55 1.28 13.87; Cl57 14.22 6.67 14.40; Cl66 16.16 3.37 14.40"}, {"state": "PdCl(NMe₂)", "formula": "PdC₂H₆NCl", "other_starts_relaxed_by_dft_lie_higher_by_eV": [0.05], "bonded_neighbours_Å": {"Pd1": "N3 1.93, Cl2 2.25"}, "bader_charges_e": {"Pd1": 0.62, "Cl2": -0.58, "N3": -0.94}, "moments_muB": {"molecule": 2.0, "Pd1": 1.12, "N3": 0.53, "Cl2": 0.13}, "homo_lumo_gap_eV": {"r²SCAN+rVV10": 0.86, "HSE06-D3(BJ)": 2.34}, "positions_Å": "Pd1 9.81 9.25 8.68; Cl2 11.55 10.66 8.88; N3 8.32 8.03 8.51; C4 7.96 7.41 7.27; C5 7.47 7.68 9.62; H6 8.64 7.72 6.48; H7 6.93 7.68 6.98; H8 7.99 6.31 7.36; H9 7.80 8.18 10.53; H10 7.50 6.59 9.79; H11 6.43 7.95 9.42"}, {"state": "PdCl₂", "formula": "PdCl₂", "other_starts_relaxed_by_dft_lie_higher_by_eV": [0.21], "bonded_neighbours_Å": {"Pd1": "Cl2 2.18, Cl3 2.18"}, "bader_charges_e": {"Pd1": 0.68, "Cl3": -0.34}, "moments_muB": {"molecule": 2.0, "Pd1": 1.11, "Cl2": 0.44, "Cl3": 0.44}}, {"state": "the surface without its Pd atom and 2 Cl, with its other metal atoms free to change sites", "formula": "Pd₂₃Cl₄₆", "other_starts_relaxed_by_dft_lie_higher_by_eV": [0.2], "bonded_neighbours_Å": {"Pd7": "Cl54 2.34, Cl42 2.34, Cl66 2.35, Cl57 2.35", "Cl66": "Pd21 2.31, Pd7 2.35", "Cl57": "Pd16 2.31, Pd7 2.35", "Pd21": "Cl66 2.31, Cl40 2.32, Cl62 2.32, Cl65 2.35", "Pd16": "Cl57 2.31, Cl41 2.32, Cl59 2.32, Cl60 2.35"}, "gap_eV": {"r²SCAN+rVV10": 1.15, "HSE06-D3(BJ)": 2.52}, "dipole_e_Å": -0.06}]}, "run_times": ["r²SCAN+rVV10 relaxation in our DFT code, with the learned potential PET-MAD choosing the steps, 9 runs (69 to 80 atoms): 73 to 145 s each on 16 vCPUs (AMD EPYC).", "r²SCAN+rVV10 single point in our DFT code, with a search for lower electronic states, 9 runs (69 to 80 atoms): 281 to 721 s each on 16 vCPUs (AMD EPYC, Intel Xeon).", "search for low forms with the learned potential PET-MAD and D3(BJ), 5 runs (69 to 80 atoms): 886 to 2,567 s each on 16 vCPUs (AMD EPYC, Intel Xeon).", "search for low forms with the learned potential PET-MAD and D3(BJ) (72 atoms): 935 s on 32 vCPUs (AMD EPYC).", "rev-vdW-DF2 single point in our DFT code, with a search for lower electronic states, 4 runs (69 to 80 atoms): 170 to 376 s each on 16 vCPUs (AMD EPYC, Intel Xeon).", "RPBE single point in our DFT code, with a search for lower electronic states, 4 runs (69 to 80 atoms): 154 to 560 s each on 16 vCPUs (AMD EPYC, Intel Xeon).", "HSE06-D3(BJ) single point in our DFT code, with a search for lower electronic states, 2 runs (69 to 72 atoms): 30 to 31 s each on one H200.", "HSE06-D3(BJ) single point in our DFT code, with a search for lower electronic states, 2 runs (69 to 80 atoms): 38 to 82 s each on one H100.", "search for a molecule's low forms with the learned potential OrbMol-v2, 4 runs (2 to 11 atoms): 9 to 34 s each on 8 vCPUs (AMD EPYC, Intel Xeon).", "r²SCAN+rVV10 relaxation of a molecule in our DFT code, with the learned potential OrbMol-v2 choosing the steps, 6 runs (2 to 11 atoms): 13 to 324 s each on 16 vCPUs (AMD EPYC, Intel Xeon).", "r²SCAN+rVV10 single point of a molecule in our DFT code, with a search for lower electronic states, 5 runs (2 to 11 atoms): 37 to 174 s each on 8 vCPUs (AMD EPYC, Intel Xeon).", "rev-vdW-DF2 single point of a molecule in our DFT code, with a search for lower electronic states, 3 runs (2 to 10 atoms): 21 to 48 s each on 8 vCPUs (AMD EPYC).", "RPBE single point of a molecule in our DFT code, with a search for lower electronic states, 3 runs (2 to 10 atoms): 9 to 41 s each on 8 vCPUs (AMD EPYC).", "HSE06-D3(BJ) single point of a molecule in our DFT code, with a search for lower electronic states, 2 runs (2 to 10 atoms): 17 to 29 s each on 8 vCPUs (AMD EPYC).", "ωB97M-V single point of a molecule in our DFT code, with a search for lower electronic states, 2 runs (2 to 10 atoms): 60 to 83 s each on 8 vCPUs (AMD EPYC).", "r²SCAN+rVV10 single point of a molecule in our DFT code, with a search for lower electronic states (11 atoms): 228 s on 16 vCPUs (Intel Xeon).", "rev-vdW-DF2 single point of a molecule in our DFT code, with a search for lower electronic states (11 atoms): 111 s on 16 vCPUs (Intel Xeon).", "RPBE single point of a molecule in our DFT code, with a search for lower electronic states (11 atoms): 73 s on 16 vCPUs (Intel Xeon).", "HSE06-D3(BJ) single point of a molecule in our DFT code, with a search for lower electronic states (11 atoms): 12 s on one H100.", "ωB97M-V single point of a molecule in our DFT code, with a search for lower electronic states (11 atoms): 28 s on one H100.", "HSE06-D3(BJ) single point of a molecule in our DFT code, with a search for lower electronic states (3 atoms): 18 s on one H200.", "ωB97M-V single point of a molecule in our DFT code, with a search for lower electronic states (3 atoms): 37 s on one H200.", "r²SCAN+rVV10 single point of the bulk crystal in our DFT code, with a search for lower electronic states (6 atoms): 10 s on 16 vCPUs (AMD EPYC).", "rev-vdW-DF2 single point of the bulk crystal in our DFT code, with a search for lower electronic states (6 atoms): 7 s on 16 vCPUs (AMD EPYC).", "RPBE single point of the bulk crystal in our DFT code, with a search for lower electronic states (6 atoms): 5 s on 16 vCPUs (AMD EPYC).", "HSE06-D3(BJ) single point of the bulk crystal in our DFT code, with a search for lower electronic states (6 atoms): 12 s on one H200."]}